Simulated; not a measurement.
{"formula": "K2AuInCl6", "space_group": "P1", "property": "band gap", "method": {"name": "HSE06, without phonons or spin–orbit coupling, but for the values that name the coupling", "program": "dft"}, "notes": ["The change that spin–orbit coupling makes to the gap is from HSE06 made self-consistent with it.", "Coordinates of k are in the reciprocal axes of the conventional cell."], "caution": "The crystal's structure or ground state is in some doubt; see the notes after the results.", "structure": {"cell": {"a": 7.486, "b": 7.47, "c": 7.147, "alpha": 90.59, "beta": 119.11, "gamma": 121.97}, "sites": [["K", "1a", 0, 0, 0], ["K", "1a", 0.0726, 0.5268, 0.5622], ["Au", "1a", 0.7431, 0.9671, 0.4333], ["In", "1a", 0.5155, 0.2757, 0.7417], ["Cl", "1a", 0.401, 0.4594, 0.466], ["Cl", "1a", 0.4132, 0.4082, 0.962], ["Cl", "1a", 0.5091, 0.0833, 0.411], ["Cl", "1a", 0.5645, 1.014, 0.931], ["Cl", "1a", 0.9828, 0.5682, 0.954], ["Cl", "1a", 1.0122, 0.8977, 0.4512]], "relaxed_in": "r²SCAN+rVV10", "starting_structure": "a calculated one from the Alexandria database"}, "values": {"band_gap_eV": 4.02, "gap_type": "indirect", "valence_top_at": "zone-boundary point k = (0.5, 0, −0.5)", "conduction_bottom_at": "Γ", "least_direct_gap_eV": 4.21, "least_direct_gap_at": "Γ", "band_gap_with_spin_orbit_eV": 3.84, "least_direct_gap_with_spin_orbit_eV": 4.05}, "ground_state": {"method": "r²SCAN+rVV10", "program": "dft", "energy_above_hull_meV_per_atom": 60, "band_gap_eV": 3.22, "band_gap_with_spin_orbit_eV": 3.01, "magnetic_order": "none"}, "notes_on_the_results": {"notes": ["The remaining notes are on the crystal's structure and ground state.", "The crystal's relaxation moved far from the starting structure."], "on_the_method": {"known_error": "In our tests on ten ionic halides to which it gave 4 to 6 eV, HSE06 was 1.1 to 2.6 eV narrower than the measured band gap."}}, "run_times": {"this_property": ["HSE06 single point with band energies, 2 runs (10 atoms, 3×3×3 k-mesh): 24 s (bands at 3 k-points) and 29 s (bands at 7 k-points) on 16 vCPUs (Intel Xeon).", "HSE06+SOC single point with band energies (10 atoms, 3×3×3 k-mesh, bands at 3 k-points): 5.0 min on 16 vCPUs (Intel Xeon).", "Together these used 94 vCPU-minutes."]}}